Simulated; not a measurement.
{"formula": "PbTcF6", "space_group": "C2/m", "property": "orbital make-up of the electronic states", "method": {"name": "r²SCAN, with Löwdin's projections of the states", "program": "our DFT code", "known_error": "In our tests on 61 crystals, our DFT code and VASP agreed within 0.05 eV on a centre and 1 point on a share nine times in ten, but another choice of orbitals often changes a share by 10 to 60% of itself, and typically moves a centre by 0.1 eV, or by 0.3 for an early metal's d and 0.7 for a metal's p."}, "notes": ["Our DFT code projects the states on free atoms' orbitals, made orthogonal by Löwdin's method, and our own script averages over energy, so counts and shares are approximate.", "A shell's centre is the mean energy of the middle 80% of its filled states, over all its element's atoms, and its marks are the means around their 10% and 90% points. Its count includes its share of the bonds, so a formally empty shell has one too.", "What a shell has below the lowest energy that is counted, as in the 2s bands of N, O and F, is left out, so its count can be short.", "Energies are from the valence-band top, and states are counted down to −12 eV, or −17 for Pb 6s. A shell may have gaps between its marks, so its centre is a mean and needn't be a level. Weight in a distant band can pull a mark far out, and the centre too.", "The shares of the highest filled and the lowest empty state are means over any states that are degenerate with them. Those within 0.3 eV can differ, since a flatter band nearby can outweigh that state.", "The rest of the states lies in shells that aren't named, such as most elements' outer s, or in no orbital, as between the atoms. Most metals' empty p shells aren't projected on, so their neighbours' counts and shares take in part of that weight.", "These states are calculated without spin–orbit coupling, which would split Pb 6p.", "The remaining notes are on the crystal's structure and ground state.", "With spin–orbit coupling a gap in r²SCAN is usually too narrow, so it needn't be nearer the real one than the gap without.", "r²SCAN can choose the wrong magnetic order, or give one to a crystal that really has none."], "caution": "The crystal's structure or ground state is in some doubt; see the notes after the results.", "structure": {"cell": {"a": 9.702, "b": 6.224, "c": 5.819, "beta": 122.89}, "sites": [["Pb", "2a", 0, 0, 0], ["Tc", "2d", 0, 0.5, 0.5], ["F", "4i", 0.278, 0, 0.4206], ["F", "8j", 0.0644, 0.28, 0.7769]], "relaxed_in": "r²SCAN", "starting_structure": "a calculated one from the Alexandria database"}, "values": {"filled_shells": {"Pb 6s": {"electrons_per_atom": 1.9, "centre_eV": -5.27, "lower_mark_eV": -7.9, "upper_mark_eV": -1.8}, "Pb 6p": {"electrons_per_atom": 0.5, "centre_eV": -4.94, "lower_mark_eV": -6.4, "upper_mark_eV": -2.7}, "Tc 4d": {"electrons_per_atom": 4.5, "centre_eV": -3.14, "lower_mark_eV": -6.3, "upper_mark_eV": 0.0}, "F 2p": {"electrons_per_atom": 5.6, "centre_eV": -4.06, "lower_mark_eV": -6.0, "upper_mark_eV": -2.7}}, "shares_within_0.3_eV_of_the_valence_band_top_percent": {"Tc 4d": 64, "F 2p": 33, "Pb 6p": 1, "Pb 6s": 1, "the rest": 1}, "shares_within_0.3_eV_of_the_conduction_band_bottom_percent": {"Tc 4d": 81, "F 2p": 16, "Pb 6p": 2, "the rest": 1}, "shares_of_the_highest_filled_state_percent": {"Tc 4d": 59, "F 2p": 35, "Pb 6s": 3, "Pb 6p": 2, "the rest": 1}, "shares_of_the_lowest_empty_state_percent": {"Tc 4d": 81, "F 2p": 14, "Pb 6p": 4, "the rest": 2}}, "ground_state": {"method": "r²SCAN", "program": "our DFT code", "energy_above_hull_meV_per_atom": 0, "magnetic_order": "antiferromagnetic"}, "notes_on_the_results": {"notes": ["The remaining notes are on the crystal's structure and ground state.", "Without a U, the gap in r²SCAN of a compound with moments on an open d shell can be several times too narrow."]}, "run_times": {"this_property": ["Our DFT code, r²SCAN single point with density of states (16 atoms, 75 k-points, 726-point k-mesh for the density of states, spin-polarised): 88 s on 16 vCPUs (Intel Xeon)."]}}